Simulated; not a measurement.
{"formula": "TiVN2", "space_group": "P4/mmm", "property": "magnetic ground state among collinear orders", "method": {"name": "r²SCAN", "program": "dft", "known_error": "On metals of V to Ni other than oxides and halides in our tests, it told rightly whether a magnet has a net moment or is an antiferromagnet in 82 of 96, made strong magnets' net moments 14% too large on average, and gave moments to 13 of 22 that have no magnetic order. Its competing phases and elements may have used one too. Put on one zero, their energies agreed within 0.13 meV per atom in nine of ten, but about one magnetic run in fifty ended in another state."}, "notes": ["The moments are spins alone, and a site's is that within a sphere whose radius is about 0.4 of its atom's shortest bond.", "r²SCAN can give a metal moments that are too large, or that the real one lacks, and can choose the wrong order."], "caution": "Some of these results are doubtful; see the notes after them.", "values": {"magnetic_order": "antiferromagnetic", "kind_of_order_is_decided_in_this_method": true, "net_moment_μB_per_formula_unit": 0.0, "site_moments_μB": {"V": [1.44, -1.44]}, "list_of_orders": [{"order": "the ground state's order (spins opposed in half of the V–V pairs at 2.96 Å, all at 4.18 Å and all at 4.23 Å)", "energy_meV_per_magnetic_atom": -185}, {"order": "spins opposed in half of the V–V pairs at 2.96 Å, all at 4.18 Å and half at 4.23 Å", "energy_meV_per_magnetic_atom": -143}, {"order": "spins opposed in half of the V–V pairs at 2.96 Å, all at 4.18 Å and none at 4.23 Å", "energy_meV_per_magnetic_atom": -104}, {"order": "spins opposed in half of the V–V pairs at 2.96 Å, half at 4.18 Å and all at 4.23 Å", "energy_meV_per_magnetic_atom": -99}, {"order": "parallel spins", "energy_meV_per_magnetic_atom": 0}]}, "structure": {"cell": {"a": 2.975, "c": 4.195}, "sites": [["Ti", "1a", 0, 0, 0], ["V", "1d", 0.5, 0.5, 0.5], ["N", "1b", 0, 0, 0.5], ["N", "1c", 0.5, 0.5, 0]], "relaxed_in": "r²SCAN", "starting_structure": "an ordered model of a disordered alloy, made by putting other elements into a structure from the Materials Project or the Crystallography Open Database and relaxing it with the learned potential PET-OMat"}, "ground_state": {"method": "r²SCAN", "program": "dft", "energy_above_hull_meV_per_atom": 25}, "notes_on_the_results": {"notes": ["By their coarse meshes of k-points, the list's energies can be several meV off.", "Spins are opposed in half of the V–V pairs at 2.97 Å and in all at 4.20 Å. The spins form alternating (101) layers, 2.4 Å apart. The pairs that N bridges at over 140° are V–N–V at 4.20 Å (180°), all opposed.", "This is the lowest state found from 14 collinear starts. The list's distances and energies, per V, are from rougher runs with fewer k-points, on the structure relaxed from parallel spins. With the two compared states relaxed and with the full k-points, this state lies 195 meV per V below parallel spins. The list leaves out further states, from −71 up.", "In its magnetic order, a distortion strains the crystal by up to 0.3%, which is averaged out in the structure that is given."]}}